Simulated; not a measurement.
{"formula": "Fe2CoAl8", "space_group": "C2/m", "property": "plasma frequency and Fermi velocity", "method": {"name": "r²SCAN", "program": "The DFT code and BoltzTraP2 26.3.1", "known_error": "In our tests on 28 metals, its plasma frequencies missed the measured ones by 13% in the median and were mostly too high, most of all in the magnets Fe and FeSn, at 1.7 and 2.6 times the measured."}, "notes": ["BoltzTraP2 interpolated the bands from 1054 irreducible k-points. The sums over the Fermi surface are at 300 K, without spin–orbit coupling, averaged over magnetic domains. The plasma frequency is Drude's, unscreened. All electrons are taken to have one mean free path λ, which isn't calculated. Correlations that make electrons heavier are left out.", "These are the figures of the magnetic order that is given, and can change much with that order.", "The remaining notes are on the crystal's structure and ground state.", "r²SCAN puts the magnetic metals Cr, Fe and Co too low in energy beside many of their compounds, so one that has been made can seem unstable, most of all where that element is among its competing phases.", "r²SCAN can give a metal moments that are too large, or that the real one lacks, and can choose the wrong order."], "caution": "The crystal's structure or ground state is in some doubt; see the notes after the results.", "values": {"plasma_frequency_eV": 2.31, "rms_fermi_velocity_1e5_m_per_s": 2.99, "resistivity_times_mean_free_path_1e-16_ohm_m2": 31.2, "lowest_plasma_frequency_eV": 1.57, "highest_plasma_frequency_eV": 2.92, "resistivity_times_mean_free_path_along_best_axis_1e-16_ohm_m2": 21.6, "resistivity_times_mean_free_path_along_worst_axis_1e-16_ohm_m2": 53.2}, "structure": {"cell": {"a": 16.324, "b": 4.071, "c": 4.935, "beta": 106.57}, "sites": [["Fe", "4i", 0.3078, 0, 0.2054], ["Co", "2a", 0, 0, 0], ["Al", "4i", 0.0865, 0, 0.4756], ["Al", "4i", 0.1517, 0, 0.0218], ["Al", "4i", 0.2624, 0, 0.6711], ["Al", "4i", 0.4559, 0, 0.1814]], "relaxed_in": "r²SCAN", "starting_structure": "a calculated one from the Alexandria database"}, "ground_state": {"method": "r²SCAN", "program": "dft", "energy_above_hull_meV_per_atom": 102, "magnetic_order": "antiferromagnetic"}, "notes_on_the_results": {"notes": ["The plasma frequency is 2.92 eV along b, 2.25 at 25° from c and 1.57 at 24° from [101], with a root mean square of 2.31. On their own k-mesh, these sums have 0.33 states per eV and atom at the Fermi level.", "The resistivity times λ is 21.6 × 10⁻¹⁶ Ω m² along b, 32.2 at 20° from c and 53.2 at 19° from [101], with a harmonic mean of 31.2.", "The remaining notes are on the crystal's structure and ground state.", "In its magnetic order, a distortion strains the crystal by up to 0.5% and shifts atoms by up to 0.03 Å, which is averaged out in the structure that is given."]}, "run_times": {"this_property": ["r²SCAN single point with band energies, 7 runs (22 atoms, 320 k-points, spin-polarised): from 66 s (bands at 352 k-points) to 1.9 min (bands at 351 k-points) on 16 vCPUs (AMD EPYC), summing to 10 min.", "BoltzTraP2, band interpolation and Boltzmann transport, 3 runs (22 atoms, 12 bands): from 3 s (141 irreducible k-points) to 7 s (1,054 irreducible k-points) on 4 vCPUs (AMD EPYC), summing to 14 s.", "Together these used 2.7 vCPU-hours."]}}